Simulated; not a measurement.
{"formula": "CaPd3As2", "space_group": "C2/m", "property": "electric field gradients and quadrupole couplings", "method": {"name": "r²SCAN", "program": "dft", "known_error": "In our tests on 74 crystals, 83 quadrupole couplings of various elements lay typically 10% from the measured ones, and within 25% four times in five, though small ones can be far off."}, "notes": ["The gradients are for atoms at rest. Vzz is the tensor's principal value of largest size. A coupling is the size of eQVzz/h, for the isotope's tabulated quadrupole moment Q (Stone, IAEA, INDC(NDS)-0833, 2021). A site's number counts its element's sites in the structure's order."], "caution": "Some of these results are doubtful; see the notes after them.", "structure": {"cell": {"a": 16.87, "b": 4.018, "c": 10.067, "beta": 108.2}, "sites": [["Ca", "2a", 0, 0, 0], ["Ca", "4i", 0.1512, 0, 0.6954], ["Pd", "2d", 0, 0.5, 0.5], ["Pd", "4i", 0.047, 0, 0.3224], ["Pd", "4i", 0.2244, 0, 0.3906], ["Pd", "4i", 0.3186, 0, 0.0371], ["Pd", "4i", 0.3741, 0, 0.8014], ["As", "4i", 0.2005, 0, 0.1337], ["As", "4i", 0.3651, 0, 0.5479], ["As", "4i", 0.4595, 0, 0.2204]], "relaxed_in": "r²SCAN", "starting_structure": "a calculated one from the Alexandria database"}, "values": {"sites": {"Ca1": {"Vzz_1e21_V_per_m2": -2.3, "asymmetry": 0.57, "isotope": "43Ca", "quadrupole_coupling_size_MHz": 2.27, "highest_NQR_line_MHz": 0.469}, "Ca2": {"Vzz_1e21_V_per_m2": 1.04, "asymmetry": 0.19, "isotope": "43Ca", "quadrupole_coupling_size_MHz": 1.03, "highest_NQR_line_MHz": 0.219}, "Pd1": {"Vzz_1e21_V_per_m2": null}, "Pd2": {"Vzz_1e21_V_per_m2": null}, "Pd3": {"Vzz_1e21_V_per_m2": null}, "Pd4": {"Vzz_1e21_V_per_m2": null}, "Pd5": {"Vzz_1e21_V_per_m2": null}, "As1": {"Vzz_1e21_V_per_m2": 2.82, "asymmetry": 0.93, "Vzz_axis": "along b", "isotope": "75As", "quadrupole_coupling_size_MHz": 21.2, "highest_NQR_line_MHz": 12.0}, "As2": {"Vzz_1e21_V_per_m2": -2.87, "asymmetry": 0.33, "Vzz_axis": "towards a neighbouring Pd", "isotope": "75As", "quadrupole_coupling_size_MHz": 21.6, "highest_NQR_line_MHz": 11.0}, "As3": {"Vzz_1e21_V_per_m2": 7.21, "asymmetry": 0.55, "Vzz_axis": "at 20° to its shortest bond (to Pd)", "isotope": "75As", "quadrupole_coupling_size_MHz": 54.2, "highest_NQR_line_MHz": 28.5}}}, "ground_state": {"method": "r²SCAN", "program": "dft", "energy_above_hull_meV_per_atom": 0, "magnetic_order": "none"}, "notes_on_the_results": {"notes": ["In 10²¹ V/m², Vzz comes out as +3.49 (asymmetry 0.88) at Pd1, +3.24 (asymmetry 0.33) at Pd2, +1.19 (asymmetry 0.73) at Pd3, −3.47 (asymmetry 0.23) at Pd4 and −1.86 (asymmetry 0.53) at Pd5. That isn't given as a value, since it's what is left of large parts that cancel, on which our codes have disagreed.", "By Löwdin's projections, As1's p orbital along the axis of Vzz holds 1.20 electrons, and the two across it 1.24 each on average; As2's p orbital along the axis of Vzz holds 1.25 electrons, and the two across it 1.22 each on average; As3's p orbital along the axis of Vzz holds 1.19 electrons, and the two across it 1.31 each on average. These counts move charge from anions to cations, so they compare only between sites with like neighbours, and to about 0.03 electron. In our tests an imbalance of under 0.2 electron followed the gradient poorly.", "At Ca1 and Ca2, a coarser mesh of k-points may change the gradient by up to a quarter, or by 0.04 × 10²¹ V/m² where it is small.", "Where the asymmetry is near 1, Vzz's sign and axis say little."]}, "run_times": {"this_property": ["r²SCAN single point with electric field gradients, 2 runs (18 atoms): 33 s (288 k-points) and 1.7 min (648 k-points) on 16 vCPUs (Intel Xeon).", "r²SCAN single point (18 atoms, 288 k-points): 73 s on 16 vCPUs (Intel Xeon).", "Together these used 56 vCPU-minutes."]}}